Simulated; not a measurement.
{"formula": "SnS", "space_group": "P4/m", "property": "orbital make-up of the electronic states", "method": {"name": "r²SCAN+rVV10, with Löwdin's projections of the states", "program": "our DFT code", "known_error": "In our tests on 61 crystals, our DFT code and VASP agreed within 0.05 eV on a centre and 1 point on a share nine times in ten, but another choice of orbitals often changes a share by 10 to 60% of itself, and typically moves a centre by 0.1 eV, or by 0.3 for an early metal's d and 0.7 for a metal's p."}, "notes": ["Our DFT code projects the states on free atoms' orbitals, made orthogonal by Löwdin's method, and our own script averages over energy, so counts and shares are approximate.", "A shell's centre is the mean energy of the middle 80% of its filled states, over all its element's atoms, and its marks are the means around their 10% and 90% points. Its count includes its share of the bonds, so a formally empty shell has one too.", "Energies are from the valence-band top, and states are counted down to −17 eV. A shell may have gaps between its marks, so its centre is a mean and needn't be a level. Weight in a distant band can pull a mark far out, and the centre too.", "The shares of the highest filled and the lowest empty state are means over any states that are degenerate with them. Those within 0.3 eV can differ, since a flatter band nearby can outweigh that state.", "The rest of the states lies in shells that aren't named, such as most elements' outer s, or in no orbital, as between the atoms.", "These states are calculated without spin–orbit coupling, which would split Sn 5p."], "caution": "The crystal's structure or ground state is in some doubt; see the notes after the results.", "values": {"filled_shells": {"Sn 5s": {"electrons_per_atom": 1.8, "centre_eV": -5.75, "lower_mark_eV": -10.2, "upper_mark_eV": -0.9}, "Sn 5p": {"electrons_per_atom": 1.8, "centre_eV": null, "lower_mark_eV": null, "upper_mark_eV": -1.1}, "S 3p": {"electrons_per_atom": 4.6, "centre_eV": -3.07, "lower_mark_eV": -6.4, "upper_mark_eV": -1.0}}, "shares_within_0.3_eV_of_the_valence_band_top_percent": {"S 3p": 54, "Sn 5s": 27, "Sn 5p": 17, "the rest": 2}, "shares_within_0.3_eV_of_the_conduction_band_bottom_percent": {"Sn 5p": 66, "S 3p": 18, "Sn 5s": 3, "the rest": 13}, "shares_of_the_highest_filled_state_percent": {"S 3p": 49, "Sn 5p": 25, "Sn 5s": 23, "the rest": 2}, "shares_of_the_lowest_empty_state_percent": {"Sn 5p": 68, "S 3p": 17, "Sn 5s": 1, "the rest": 14}}, "structure": {"cell": {"a": 11.169, "c": 3.761}, "sites": [["Sn", "4j", 0.0726, 0.288, 0], ["Sn", "4k", 0.306, 0.59, 0.5], ["S", "4j", 0.176, 0.5045, 0], ["S", "4k", 0.1937, 0.7977, 0.5]], "relaxed_in": "r²SCAN+rVV10", "starting_structure": "a calculated one from the Alexandria database"}, "ground_state": {"method": "r²SCAN+rVV10", "program": "our DFT code", "energy_above_hull_meV_per_atom": 124, "magnetic_order": "none"}, "notes_on_the_results": {"notes": ["Part of Sn 5p lies far down, among the s bands, which pull its lower mark down to −12.4 eV, and can pull its centre too, which comes out at −4.10 eV, so neither is given as a value.", "The remaining notes are on the crystal's structure and ground state.", "The crystal lies 124 meV per atom above another structure of this formula, a measured one (COD 8104281) in space group Pnma.", "At its size, the gap in r²SCAN+rVV10 is typically 20 to 40% too narrow, by our tests, and can be under half the real one."]}, "run_times": {"this_property": ["Our DFT code, r²SCAN+rVV10 single point with density of states (16 atoms, 72 k-points, 375-point k-mesh for the density of states): 41 s on 16 vCPUs (Intel Xeon)."]}}